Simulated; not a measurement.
{"series": "Ga on Bi's site in different crystals", "what_changes": "the host, in order of its band gap", "about": "These values are gathered from the members' own records, and the series may have further members that aren't given here. A pair of members is compared in the methods that have both. The methods disagree on it if two put it in opposite orders, each by more than any stated margin, and it's otherwise too close to tell if one is within that margin. Signs are counted likewise. A percentage is null where the mean size is within the margin. Agreement between methods doesn't show that they're right.", "quantities": [{"quantity": "the acceptor level, at which it turns negative, in eV above the valence-band top", "methods_and_checks": ["Each member is one guest atom in a supercell at one k-point, corrected for the cell's size, and usually by a larger cell in r²SCAN, which in narrow gaps has four. With VASP its structures were searched for in PBEsol and relaxed in r²SCAN, with rVV10 where that is named. The hybrids HSE06 and DD-RSH-CAM, in our DFT code, start mainly from those and from each other's, and r²SCAN's levels are set against HSE06's band edges, so the three aren't independent. Spin–orbit coupling is left out. Where an element has several sites, members may be on different ones. A value that isn't settled is left out, and the members' own records have further doubts. On 104 measured levels r²SCAN was 14% of the gap off on average, which passed our mark. It missed on 3d metals on a site and in Ge. On 105 measured levels HSE06 was 13% of the gap off on average, which passed our mark. It missed on 3d metals on a site, on interstitials and in Ge. On 98 measured levels DD-RSH-CAM was 16% of the gap off on average, which passed our mark. It missed on 3d metals on a site, on interstitials, in Ge, on single acceptors, on interstitial hydrogen and on 3d metals. The tests of the method as it's run here weren't blind: the calculation, and our rules for which values count, were refined after results on those cases had been seen, though nothing was fitted to them. In earlier blind tests against measurement, all three passed our mark on hydrogen and missed it on single donors, and r²SCAN passed it on 3d metals and missed it on single acceptors. A level in the gap is never negative, so the tally of signs says nothing here."], "members": [{"member": "BiSbTe3 (P2/m)", "note": "It is (0/−2) in HSE06 and DD-RSH-CAM.", "r²SCAN+rVV10": 0.37, "HSE06": 0.44, "DD-RSH-CAM": 0.32}, {"member": "Bi2Se3 (R-3m)", "note": "None is counted, though there may be one, in each method."}, {"member": "Bi2Te3 (R-3m)", "note": "It is (0/−2) in each method.", "r²SCAN+rVV10": 0.68, "HSE06": 0.71, "DD-RSH-CAM": 0.58}, {"member": "SrBi2Ta2O9 (Cmc2_1)", "note": "It is (0/−2) in each method.", "r²SCAN": 3.58, "HSE06": 3.63, "DD-RSH-CAM": 4.19}], "agreement": {"margin": 0.05, "all methods": {"on_each_member's_sign": {"agree": 3, "disagree": 0}, "on_each_pair's_order": {"agree": 3, "disagree": 0}}, "DD-RSH-CAM against HSE06": {"on_each_member's_sign": {"agree": 3, "disagree": 0}, "on_each_pair's_order": {"agree": 3, "disagree": 0}, "mean_difference": 0.103, "mean_absolute_difference_as_percent_of_the_mean_size": 16.9, "mean_absolute_difference_in_changes_between_members_as_percent_of_their_mean_size": 21.6}, "r²SCAN+rVV10 against HSE06": {"on_each_member's_sign": {"agree": 2, "disagree": 0}, "on_each_pair's_order": {"agree": 1, "disagree": 0}, "mean_difference": -0.05, "mean_absolute_difference_as_percent_of_the_mean_size": 8.7, "mean_absolute_difference_in_changes_between_members_as_percent_of_their_mean_size": 14.8}}}, {"quantity": "formation energy from the elements at 0 K, with the Fermi level in mid-gap, in eV", "methods_and_checks": ["The guest comes from its element at 0 K, and any atom that it replaces returns to its own, so no compound limits their chemical potentials. The Fermi level is in the middle of HSE06's gap, and each method has its own lowest charge there. The elements have r²SCAN's structures and magnetic orders in each method, but for weak moments and moves worth under 0.05 eV, and any change that r²SCAN found in a larger supercell is added in each. Unless it's noted otherwise, the r²SCAN and rev-vdW-DF2 values are VASP's, shifted by our DFT code's difference from it on single points in r²SCAN. The HSE06 value comes from the same code and supercells as its levels, with no dispersion forces. The rev-vdW-DF2 value comes from single points in VASP on r²SCAN's structures and spins, at each charge within 0.5 eV of the lowest in r²SCAN. HSE06's and rev-vdW-DF2's formation energies haven't been checked against measurements."], "members": [{"member": "BiSbTe3 (P2/m)", "r²SCAN+rVV10": 0.34, "HSE06": 0.14, "rev-vdW-DF2": 0.32}, {"member": "Bi2Se3 (R-3m)", "r²SCAN+rVV10": 0.03, "HSE06": -0.19, "rev-vdW-DF2": 0.12}, {"member": "Bi2Te3 (R-3m)", "r²SCAN+rVV10": 0.35, "HSE06": 0.19, "rev-vdW-DF2": 0.41}, {"member": "SrBi2Ta2O9 (Cmc2_1)", "r²SCAN": -0.44, "HSE06": -0.7, "rev-vdW-DF2": -0.11}], "agreement": {"margin": 0.1, "all methods": {"on_each_member's_sign": {"agree": 3, "disagree": 1}, "on_each_pair's_order": {"agree": 5, "disagree": 0, "too_close_to_tell": 1}}, "rev-vdW-DF2 against HSE06": {"on_each_member's_sign": {"agree": 3, "disagree": 1}, "on_each_pair's_order": {"agree": 5, "disagree": 0, "too_close_to_tell": 1}, "mean_difference": 0.325, "mean_absolute_difference_as_percent_of_the_mean_size": 106.6, "mean_absolute_difference_in_changes_between_members_as_percent_of_their_mean_size": 44.0}, "r²SCAN+rVV10 against HSE06": {"on_each_member's_sign": {"agree": 2, "disagree": 0, "too_close_to_tell": 1}, "on_each_pair's_order": {"agree": 2, "disagree": 0, "too_close_to_tell": 1}, "mean_difference": 0.193, "mean_absolute_difference_as_percent_of_the_mean_size": 111.5, "mean_absolute_difference_in_changes_between_members_as_percent_of_their_mean_size": 15.8}}}]}